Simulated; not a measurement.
{"step": "SiH2Cl* → SiHCl* + H*", "face": "W(110)", "about": "Part of a network of reactions for the thermal atomic layer deposition of W on itself. The slab was cut from the crystal at rev-vdW-DF2's lattice (a = 3.172 Å), and is 6.7 Å thick, with its lowest 50% of atoms held. In rev-vdW-DF2's tests of this slab with Cl, CO and an adatom, a finer k-mesh than the energies' moved an energy of adsorption by up to 0.04 eV (2.1%), a wider cell (where the site was the same) by 0.010 eV (0.5%), and more held layers by 0.02 eV (0.8%), where the percentages are of those energies' mean size.", "method": "Plane-wave PAW DFT in our DFT code. rev-vdW-DF2 made the structures and vibrations, from starts that learned potentials proposed, and r²SCAN+rVV10, optB88-vdW and RPBE are single points on those structures. optB88-vdW is close kin to rev-vdW-DF2, so their agreement shows little, and RPBE has no dispersion, so it binds large fragments too weakly. A star marks what is adsorbed. Each fragment is alone in its cell on a clean face, where a film that grows is crowded and rough. Energies are electronic, with no zero-point energy unless they say so. The slab is W64, with its lowest 32 atoms held, in a cell of 1.14 nm² by 25 Å, with a dipole correction. Its k-mesh is 3×3 for structures and 3×3 for energies, which are extrapolated from a Gaussian smearing of 0.2 eV. Each energy had a search for lower electronic states. rev-vdW-DF2's also tested for a magnet, and the other methods have spin only where it found one. Wavenumbers are with the slab held still, so by the reduced mass the stretch of a bond to one of its atoms is too low, by up to about half where that atom is much the lighter. Reactants and products are each at their lowest found, and apart, from runs that aren't among those timed here. Atoms count as bonded within 1.22 times the sum of their covalent radii plus 0.1 Å, and hollows of different stacking aren't told apart.", "search": "The learned potential PET-MAD began 18 scans and 40 guesses with the bonds half made, and refined the lowest, which it also tried at 24 other places. Another learned potential climbed from 32 copies of the lowest tops. DFT tried 3 of the lowest paths, and a lower one may exist. Moves between sites and conformers are taken to be faster than the step. One calculator jumped between all these structures, which is the likely cause of any warning on its trajectory's energy.", "known_errors": ["Against 15 barriers of small molecules on Ru, Rh, Ir and NiAl, derived from measurements (three are those of functionals that match molecular beams, one of them RPBE), the mean absolute error was 0.41 eV (46% of the mean size) in rev-vdW-DF2, 0.50 (55%) in r²SCAN+rVV10, 0.35 (39%) in optB88-vdW and 0.16 (18%) in RPBE. On average rev-vdW-DF2 put the 7 from the gas 0.56 eV (77%) too low, the 5 splittings on the surface 0.29 eV (31%) too low and the 3 recombinations 0.28 eV (22%) too high. In rev-vdW-DF2, 29 differences between them of over 0.2 eV (0.87 on average) were 58% off, and 86% had the right sign. So rev-vdW-DF2 missed our pass mark (0.2 eV and 25%, with differences under 50% off and 85% right in sign). RPBE met it. Trends between faces are barely tested. No measured case had a halogen, a precursor or a large ligand, or was on Mo or a silicide.", "A random 162 steps were searched again on PET-MAD alone, about three times as hard and from another seed. In rev-vdW-DF2 its top was over 0.1 eV lower (about 14% of a typical barrier) in 24, and that much higher in 11. Only 10 of the lower ones were converged saddles that lead to the products, and those were at most 0.5 eV lower.", "As a test of the program alone, VASP made r²SCAN+rVV10 single points on the same structures for 1099 steps of smaller fragments without spin. Its barriers differed from our DFT code's by a mean 0.004 eV (0.6% of their mean size), and by at most 0.03."], "outcome": "The top is a saddle that was converged on DFT's forces, with a negative curvature along its mode. DFT relaxations from its two sides gave the structures before and after it. Those could stop at 0.05 eV/Å, so either may be a shelf and no true minimum.", "top_above_the_reactants_eV": {"rev-vdW-DF2": 0.03, "r²SCAN+rVV10": 0.03, "optB88-vdW": 0.04, "RPBE": 0.03, "range": "0.01 eV, of values near zero (0.01 eV without RPBE)"}, "reaction_energy_eV": {"rev-vdW-DF2": -0.4, "r²SCAN+rVV10": -0.49, "optB88-vdW": -0.38, "RPBE": -0.42, "range": "0.11 eV, 26% of their mean size (0.11 eV without RPBE)", "signs": "agree"}, "rates": {"about": "By transition-state theory, at kT/h over the highest in free energy of the top and the two sides, with no tunnelling, diffusion or count of equivalent paths. Where two fragments meet, a constant is per site, and is to be multiplied by both coverages. The adsorbate's atoms vibrate harmonically on a rigid slab, with imaginary modes and those under 50 cm⁻¹ raised to that, which understates the entropy of what is loosely bound.", "°C": [200, 300, 400], "forward": "In every method its free energy only falls, so it's at the theory's ceiling of kT/h, about 1e13 per s.", "backward": {"rev-vdW-DF2_zero_point_change_to_the_top_eV": -0.03, "rev-vdW-DF2_prefactor_over_the_top_at_300_°C_per_s": "6.6e+12", "log10_rate_constant_per_s": {"rev-vdW-DF2": [8.1, 8.9, 9.6], "r²SCAN+rVV10": [7.2, 8.2, 8.9], "optB88-vdW": [8.3, 9.2, 9.7], "RPBE": [7.8, 8.7, 9.4], "range": [1.1, 1.0, 0.8], "range_without_RPBE": [1.1, 1.0, 0.8]}}}, "in_rev-vdW-DF2": {"apart": {"SiH2Cl*": "Si to 3 W; H to 1 W (×2)", "H*": "H to 3 W", "SiHCl*": "Si to 4 W; H to 1 W"}, "along_the_path": {"before": {"eV_against_the_top_on_the_structures_mesh": -0.04, "parting_Si1–H2_Å": 1.78, "bonded": "Si to 3 W; H to 1 W (×2)"}, "top": {"eV_against_the_top_on_the_structures_mesh": 0.0, "parting_Si1–H2_Å": 2.18, "bonded": "Si to 3 W; H to 1 W (×2)"}, "after": {"eV_against_the_top_on_the_structures_mesh": -0.43, "parting_Si1–H2_Å": 3.31, "bonded": "Si to 4 W; H to 2 W; H to 1 W"}}, "at_the_top": {"bonds_to_the_slab_Å": {"Si1–W(s)": [2.49, 2.52, 2.57], "H2–W(s)": [1.78], "H3–W(s)": [1.84]}, "own_bonds_Å": {"Si1–H3": 1.72, "Si1–Cl4": 2.06}, "bader_charge_e": -0.64, "bader_charges_e": {"Si1": 0.94, "H2": -0.34, "H3": -0.52, "Cl4": -0.73}, "work_function_eV": {"clean": 5.02, "with_it": 5.16}, "d_band_centre_of_the_bonded_atoms_when_clean_eV": 0.0, "largest_move_of_a_slab_atom_Å": 0.11, "wavenumbers_cm-1": "434i 62 73 184 203 258 330 413 579 1035 1575 1699", "structure_Å": "Si1 0.00 0.00 1.87; H2 -1.64 1.44 1.85; H3 1.33 1.10 1.87; Cl4 -0.02 -0.14 3.93; W(s) -1.50 1.11 0.10; W(s) -0.58 -1.55 0.01; W(s) 1.31 1.12 0.03"}}, "run_times": ["a search for a fragment's poses with the learned potential PET-MAD (68 atoms): 132 s on 16 vCPUs (AMD EPYC).", "a search for a step's saddles with the learned potential PET-MAD (68 atoms): 834 s on 16 vCPUs (Intel Xeon).", "rev-vdW-DF2 search for a saddle and its ends in our DFT code, with the learned potential PET-MAD choosing the steps (68 atoms): 1,227 s on 16 vCPUs (AMD EPYC).", "rev-vdW-DF2 relaxation of a slab in our DFT code (64 atoms): 78 s on 16 vCPUs (Intel Xeon).", "rev-vdW-DF2 single point on a slab in our DFT code, with a search for lower electronic states, 3 runs (64 to 68 atoms): 122 to 397 s each on 16 vCPUs (AMD EPYC, Intel Xeon).", "r²SCAN+rVV10 single point on a slab in our DFT code, with a search for lower electronic states, 2 runs (64 to 68 atoms): 151 to 451 s each on 16 vCPUs (AMD EPYC, Intel Xeon).", "optB88-vdW single point on a slab in our DFT code, with a search for lower electronic states, 2 runs (64 to 68 atoms): 45 to 67 s each on 16 vCPUs (AMD EPYC, Intel Xeon).", "RPBE single point on a slab in our DFT code, with a search for lower electronic states, 2 runs (64 to 68 atoms): 29 to 137 s each on 16 vCPUs (AMD EPYC, Intel Xeon).", "searches for saddles and their ends with a learned potential, and not DFT (68 atoms): 19 s on one shared H100.", "rev-vdW-DF2 force constants of an adsorbate by finite differences in our DFT code (68 atoms): 1,234 s on 16 vCPUs (Intel Xeon)."]}